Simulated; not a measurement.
{"formula": "BaTi(PO4)2", "space_group": "C2/m", "property": "effective masses", "method": {"name": "r²SCAN without spin–orbit coupling or phonons, as the bare bands' conductivity masses, averaged over each edge's carriers at 300 K", "program": "The DFT code and BoltzTraP2 26.3.1"}, "notes": ["A carrier's mass is the harmonic mean over directions.", "The distance to the next band is the least at one k-point, among the states within 0.1 eV of the edge.", "Coordinates of k are in the reciprocal axes of the conventional cell.", "The remaining notes are on the crystal's structure and ground state.", "In a wide-gap oxide of Ti, V, Nb, Ta, Mo or W, the gap in r²SCAN is typically 0 to 15% below the measured edge of absorption, by our tests."], "caution": "Some of these results are doubtful; see the notes after them.", "values": {"electron_mass_mₑ": 3.2, "electron_masses_by_direction_mₑ": {"along b": 1.1, "at 6° from c": 23, "at 6° from the normal to the bc plane": 35}, "electron_density_of_states_mass_mₑ": 6.6, "effective_density_of_conduction_states_at_300_K_per_cm3": 4.2e+20, "conduction_bottom_at": "Γ", "distance_to_the_next_conduction_band_eV": 0.15, "hole_mass_mₑ": 2.6, "hole_masses_by_direction_mₑ": {"along b": 1.4, "at 34° from c": 2.7, "at 34° from the normal to the bc plane": 23}, "hole_density_of_states_mass_mₑ": 4.7, "effective_density_of_valence_states_at_300_K_per_cm3": 2.6e+20, "valence_top_at": "zone-boundary point k = (0, 0, 0.5)", "distance_to_the_next_valence_band_eV": 0.06}, "structure": {"cell": {"a": 8.294, "b": 5.205, "c": 7.739, "beta": 94.32}, "sites": [["Ba", "2a", 0, 0, 0], ["Ti", "2c", 0, 0, 0.5], ["P", "4i", 0.3655, 0, 0.7081], ["O", "4i", 0.2233, 0, 0.5696], ["O", "4i", 0.3158, 0, 0.8922], ["O", "8j", 0.03, 0.2591, 0.3204]], "relaxed_in": "r²SCAN", "starting_structure": "a calculated one from the Materials Project"}, "ground_state": {"method": "r²SCAN", "program": "dft", "energy_above_hull_meV_per_atom": 0, "magnetic_order": "none"}, "notes_on_the_results": {"on_the_method": {"known_error": "We have no test on bands as narrow as its electrons', whose masses depend strongly on the functional, and whose real carriers often hop as small polarons, while in our tests the holes' masses of nine semiconductors were 13% off HSE06's."}}, "run_times": {"this_property": ["r²SCAN single point with band energies, 5 runs (12 atoms, 63 k-points): from 8 s (bands at 287 k-points) to 11 s (bands at 320 k-points) on 16 vCPUs (AMD EPYC), summing to 47 s.", "r²SCAN single point with band energies (12 atoms, 63 k-points, bands at 1 k-point): 8 s on 4 vCPUs (AMD EPYC).", "BoltzTraP2, band interpolation and Boltzmann transport (12 atoms, 6 bands, 608 irreducible k-points): 10 s on 4 vCPUs (AMD EPYC).", "Together these used 14 vCPU-minutes."]}}